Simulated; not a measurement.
{"formula": "Ti5NiSb2", "space_group": "I4/mcm", "property": "Bader charges", "method": {"name": "r²SCAN, with Bader's analysis of the density", "program": "our DFT code", "known_error": "In our tests on over 100 crystals, our DFT code's and VASP's mean charges of an element differed by 0.01 e in the median, and by about 0.3 e at most, in perchlorates, where our DFT code's match a calculation with all the electrons."}, "notes": ["Sites are numbered by element in the order of the structure's list, and are given only where an element's atoms differ by 0.05 e or more.", "A Bader charge is not an oxidation state: in a salt it's usually smaller, and in an alloy it also counts how the atoms share the space.", "Our own script averages the atoms' charges, and gives any maximum of the density on a bond between two like atoms of a non-metal or metalloid to those atoms.", "Electrons between the atoms, as in an electride, count as an atom's unless the density has a maximum there.", "The values leave out spin–orbit coupling."], "caution": "The crystal's structure or ground state is in some doubt; see the notes after the results.", "values": {"mean_charges_e": {"Ti": 1.04, "Ni": -1.66, "Sb": -1.76}, "charges_of_unlike_sites_e": {"Ti1": 0.78, "Ti2": 1.1}, "mean_basin_volumes_Å3": {"Ti": 12.4, "Ni": 18.4, "Sb": 28.9}}, "structure": {"cell": {"a": 10.415, "c": 5.09}, "sites": [["Ti", "4b", 0, 0.5, 0.25], ["Ti", "16k", 0.0711, 0.2061, 0], ["Ni", "4a", 0, 0, 0.25], ["Sb", "8h", 0.1639, 0.6639, 0]], "relaxed_in": "r²SCAN", "starting_structure": "a calculated one, made by putting other elements into a structure from the Materials Project or the Crystallography Open Database and relaxing it with the learned potential PET-OMat"}, "ground_state": {"method": "r²SCAN", "program": "our DFT code", "energy_above_hull_meV_per_atom": 15, "magnetic_order": "ferromagnetic"}, "notes_on_the_results": {"notes": ["The remaining notes are on the crystal's structure and ground state.", "DFT often gives a metal weak moments that the real one lacks, so this one's may not be real."]}, "run_times": {"this_property": ["Our DFT code, r²SCAN single point with Bader charges (16 atoms, 320 k-points, spin-polarised): 64 s on 16 vCPUs (AMD EPYC)."]}}